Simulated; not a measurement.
{"formula": "Hf5Sn3", "space_group": "P6_3/mcm", "property": "relaxed structure and ground state", "method": {"name": "AM05", "program": "VASP 6.6.1", "in_general": "The crystal is relaxed with density functional theory in VASP, a plane-wave PAW code, using AM05, a GGA functional, with spin. DFT starts from a learned potential's guess (PET-MAD or PET-OMat) where that lies near the starting structure, and from the starting structure too where the guess goes far. A few collinear magnetic orders are tried wherever a moment survives, and the relaxation keeps the starting symmetry unless such an order lowers it. All this is at 0 K, for perfectly ordered crystals, without zero-point energy, spin–orbit coupling, a Hubbard U or long-range dispersion forces. VASP gives the energies, forces and stresses, and our own optimiser moves the atoms and the cell, with the stress corrected for the finite cutoff."}, "values": {"volume_Å3_per_atom": 21.25, "density_g_per_cm3": 12.2, "formation_energy_eV_per_atom": -0.46, "band_gap_eV": 0.0, "magnetic_order": "none"}, "structure": {"cell": {"a": 8.338, "c": 5.648}, "sites": [["Hf", "4d", "1/3", "2/3", 0], ["Hf", "6g", 0.2445, 0, 0.25], ["Sn", "6g", 0.6064, 0, 0.25]], "relaxed_in": "AM05", "starting_structure": "a measured one from the Crystallography Open Database", "before_relaxation": {"space_group": "P6_3/mcm", "cell": {"a": 8.376, "c": 5.737}, "sites": [["Hf", "4d", "1/3", "2/3", 0], ["Hf", "6g", 0.24, 0, 0.25], ["Sn", "6g", 0.615, 0, 0.25]]}}, "measured": ["Measured at an unlisted temperature: a = 8.376 Å and c = 5.737 Å (Monatshefte für Chemie 91, 1174, 1960; COD 1523285). The relaxed volume is 2.4% smaller. In the measured cell, the relaxed fractional coordinates put every atom within 0.08 Å of its measured place."], "notes_on_the_results": {"notes": ["Relaxed Hf₅Sn₃: space group P6_3/mcm, 16 atoms in the primitive cell, 21.25 Å³ per atom, 12.20 g/cm³", "Neighbours: Hf1 has 8 Hf (2 at 2.82 and 6 at 3.51 Å) and 6 Sn at 2.93 Å. Hf2 has 5 Sn (2 at 2.87, 1 at 3.02 and 2 at 3.09 Å) and 10 Hf (4 at 3.48, 4 at 3.51 and 2 at 3.53 Å). Sn has 9 Hf at 2.87 to 3.09 Å and 2 Sn at 3.34 Å.", "Formation energy: −0.460 eV per atom, from hcp Hf (space group P6_3/mmc) and grey Sn (space group Fd-3m).", "Magnetism: no moments. No lower state came from starting with parallel spins.", "Band gap (AM05): none, so it is a metal. The density of states at the Fermi level, averaged over about 0.1 eV, is 0.47 per eV per atom."]}, "run_times": {"this_calculation": ["VASP, AM05 single point, 4 runs (16 atoms): from 70 s (96 k-points, light settings) to 2.4 min (36 k-points, spin-polarised, light settings) on 32 vCPUs, summing to 7.1 min.", "The learned potential PET-OMat, finite-difference Hessian to precondition DFT's relaxation, 2 runs (16 atoms): 8 s each on 4 vCPUs.", "VASP, AM05 relaxation, 2 runs (16 atoms): 6.0 min (96 k-points, 4 steps) and 6.0 min (175 k-points, 3 steps) on 32 vCPUs (AMD EPYC).", "VASP, AM05 single point with band energies (16 atoms, 175 k-points, bands at 68 k-points): 5.4 min on 32 vCPUs (AMD EPYC).", "Together these used 13 vCPU-hours."]}}